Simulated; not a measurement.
{"material": "amorphous Ti₀.₈B₀.₂O₁.₉ on GaN", "family": "amorphous insulators on GaN and silicon carbide", "design": {"channel": "GaN", "host": "Ti", "guest": "B", "share": 0.2, "nitrogen": 0}, "what": "one periodic stack of amorphous Ti₀.₈B₀.₂O₁.₉ and GaN(0001), with two interfaces", "formula": "Ga120Ti32B8H18N120O85", "method": "Quenched from the melt with the learned potential PET-MAD, and partly relaxed in r²SCAN with the channel's inner planes held. The barriers use this stack's line-up, HSE06 edges for the channel, and dielectric-dependent PBE0 edges for the vibrating glass. The channel is two mirrored halves, whose backs are capped with hydrogen and face each other across a gap.", "check_against_measurements": {"summary": "Barriers for holes were compared with 18 photoemission values from three groups, mostly of simple oxides on GaN. A change of insulator within one group's values was 0.63 eV off, against 1.03 eV for predicting no change, but among the metal oxides alone it was hardly better than predicting no change. Barriers for electrons failed the same check (1.6 eV off, no better than no change), and oxynitrides, the interface's own dipole and the other properties are unchecked.", "properties": {"barrier for holes": {"bar": "missed, with an error in a change of 0.63 eV, where 0.5 was allowed and predicting no change gives 1.03", "least_change_taken_as_resolved": "0.65 eV"}}, "failed": {"barrier for electrons": "an error in a change of 1.63 eV, against a bar of 0.50 and 1.60 for predicting no change"}}, "known_limit": "Against 12 measured cases on GaN and SiC, ten of this method's conduction edges were within about 0.8 eV, as often high as low. MgO's was about 3 eV too low, and that of an oxide of Al and Ti 1.5 eV too high. So a change in the barrier for electrons between insulators was no better than predicting none.", "caveats": ["By our own rule, a cell is partly crystallised if its cations' strongest Bragg peak is over half a perfect crystal's. Glassy ones have 0.15 to 0.4 of it, and some lie between.", "The hybrid's gaps of these glasses can miss those of real films by about 2 eV either way. Silica's is 9.9 eV against a measured 8.9 (Afanas'ev and Stesmans, 2000), and MgO's barriers on GaN are 2.3 eV for holes and 0.1 for electrons, against a measured 1.2 and 2.8 (Supardan and colleagues, 2019)."], "against_photoemission": "This very pair wasn't compared. In the check's TiO₂ on GaN, the insulator's conduction edge over the channel's valence edge is 0.53 eV above one group's measured value, and the barrier for holes is 0.34 eV above one group's measured value. This design may miss by another amount.", "quench_ps": 13.8, "partly_crystallised": false, "strongest_bragg_peak_of_the_cations": 0.172, "barriers_ev": {"electrons": 0.88, "holes": 1.192}, "r2scan_gap_at_one_k_point_ev": 2.348, "largest_force_left_ev_angstrom": 0.158, "structure_from_learned_potential": {"lattice_angstrom": [[9.567, 5.524, 0.0], [-9.567, 5.524, 0.0], [0.0, 0.0, 46.23]], "sites_fractional": [["Ga", 0.9944, 0.4914, 0.6084], ["Ga", 0.1596, 0.8261, 0.6068], ["Ga", 0.9963, 0.9924, 0.6079], ["Ga", 0.1558, 0.325, 0.6081], ["Ga", 0.3276, 0.6632, 0.6072], ["Ga", 0.3305, 0.1595, 0.608], ["Ga", 0.4991, 0.5052, 0.6023], ["Ga", 0.6542, 0.8178, 0.6054], ["Ga", 0.4925, 0.9965, 0.6052], ["Ga", 0.6634, 0.3338, 0.6097], ["Ga", 0.8317, 0.6669, 0.6051], ["Ga", 0.8245, 0.1581, 0.602], ["N", 0.1583, 0.6588, 0.5929], ["N", 0.3244, 0.9939, 0.5922], ["N", 0.1651, 0.1635, 0.5944], ["N", 0.3254, 0.4932, 0.5941], ["N", 0.4931, 0.83, 0.5927], ["N", 0.4953, 0.3324, 0.5945], ["N", 0.6651, 0.6609, 0.5893], ["N", 0.826, 0.9871, 0.5933], ["N", 0.659, 0.1668, 0.5926], ["N", 0.8305, 0.4971, 0.5943], ["N", 0.9982, 0.8317, 0.592], ["N", 0.9957, 0.3278, 0.592], ["Ga", 0.165, 0.6657, 0.5511], ["Ga", 0.3314, 0.999, 0.5506], ["Ga", 0.1669, 0.1663, 0.5516], ["Ga", 0.3313, 0.499, 0.5508], ["Ga", 0.4989, 0.8329, 0.5506], ["Ga", 0.4998, 0.3323, 0.5512], ["Ga", 0.6673, 0.6665, 0.5486], ["Ga", 0.8331, 0.9972, 0.5506], ["Ga", 0.6649, 0.1674, 0.5505], ["Ga", 0.8332, 0.4993, 0.5515], ["Ga", 0.0004, 0.8337, 0.5505], ["Ga", 0.0007, 0.3341, 0.5503], ["N", 0.0, 0.5, 0.5369], ["N", 0.1667, 0.8333, 0.5369], ["N", 0.0, 0.0, 0.5369], ["N", 0.1667, 0.3333, 0.5369], ["N", 0.3333, 0.6667, 0.5369], ["N", 0.3333, 0.1667, 0.5369], ["N", 0.5, 0.5, 0.5369], ["N", 0.6667, 0.8333, 0.5369], ["N", 0.5, 0.0, 0.5369], ["N", 0.6667, 0.3333, 0.5369], ["N", 0.8333, 0.6667, 0.5369], ["N", 0.8333, 0.1667, 0.5369], ["Ga", 0.0, 0.5, 0.4946], ["Ga", 0.1667, 0.8333, 0.4946], ["Ga", 0.0, 0.0, 0.4946], ["Ga", 0.1667, 0.3333, 0.4946], ["Ga", 0.3333, 0.6667, 0.4946], ["Ga", 0.3333, 0.1667, 0.4946], ["Ga", 0.5, 0.5, 0.4946], ["Ga", 0.6667, 0.8333, 0.4946], ["Ga", 0.5, 0.0, 0.4946], ["Ga", 0.6667, 0.3333, 0.4946], ["Ga", 0.8333, 0.6667, 0.4946], ["Ga", 0.8333, 0.1667, 0.4946], ["N", 0.1667, 0.6667, 0.4807], ["N", 0.3333, 1.0, 0.4807], ["N", 0.1667, 0.1667, 0.4807], ["N", 0.3333, 0.5, 0.4807], ["N", 0.5, 0.8333, 0.4807], ["N", 0.5, 0.3333, 0.4807], ["N", 0.6667, 0.6667, 0.4807], ["N", 0.8333, 1.0, 0.4807], ["N", 0.6667, 0.1667, 0.4807], ["N", 0.8333, 0.5, 0.4807], ["N", 0.0, 0.8333, 0.4807], ["N", 1.0, 0.3333, 0.4807], ["Ga", 0.1667, 0.6667, 0.4384], ["Ga", 0.3333, 1.0, 0.4384], ["Ga", 0.1667, 0.1667, 0.4384], ["Ga", 0.3333, 0.5, 0.4384], ["Ga", 0.5, 0.8333, 0.4384], ["Ga", 0.5, 0.3333, 0.4384], ["Ga", 0.6667, 0.6667, 0.4384], ["Ga", 0.8333, 1.0, 0.4384], ["Ga", 0.6667, 0.1667, 0.4384], ["Ga", 0.8333, 0.5, 0.4384], ["Ga", 0.0, 0.8333, 0.4384], ["Ga", 1.0, 0.3333, 0.4384], ["N", 0.0, 0.5, 0.4245], ["N", 0.1667, 0.8333, 0.4245], ["N", 0.0, 0.0, 0.4245], ["N", 0.1667, 0.3333, 0.4245], ["N", 0.3333, 0.6667, 0.4245], ["N", 0.3333, 0.1667, 0.4245], ["N", 0.5, 0.5, 0.4245], ["N", 0.6667, 0.8333, 0.4245], ["N", 0.5, 0.0, 0.4245], ["N", 0.6667, 0.3333, 0.4245], ["N", 0.8333, 0.6667, 0.4245], ["N", 0.8333, 0.1667, 0.4245], ["Ga", 0.0, 0.5, 0.3822], ["Ga", 0.1667, 0.8333, 0.3822], ["Ga", 0.0, 0.0, 0.3822], ["Ga", 0.1667, 0.3333, 0.3822], ["Ga", 0.3333, 0.6667, 0.3822], ["Ga", 0.3333, 0.1667, 0.3822], ["Ga", 0.5, 0.5, 0.3822], ["Ga", 0.6667, 0.8333, 0.3822], ["Ga", 0.5, 0.0, 0.3822], ["Ga", 0.6667, 0.3333, 0.3822], ["Ga", 0.8333, 0.6667, 0.3822], ["Ga", 0.8333, 0.1667, 0.3822], ["N", 0.1667, 0.6667, 0.3683], ["N", 0.3333, 1.0, 0.3683], ["N", 0.1667, 0.1667, 0.3683], ["N", 0.3333, 0.5, 0.3683], ["N", 0.5, 0.8333, 0.3683], ["N", 0.5, 0.3333, 0.3683], ["N", 0.6667, 0.6667, 0.3683], ["N", 0.8333, 1.0, 0.3683], ["N", 0.6667, 0.1667, 0.3683], ["N", 0.8333, 0.5, 0.3683], ["N", 0.0, 0.8333, 0.3683], ["N", 1.0, 0.3333, 0.3683], ["H", 0.3333, 1.0, 0.3463], ["H", 0.1667, 0.1667, 0.3463], ["H", 0.3333, 0.5, 0.3463], ["H", 0.5, 0.8333, 0.3463], ["H", 0.6667, 0.6667, 0.3463], ["H", 0.6667, 0.1667, 0.3463], ["H", 0.8333, 0.5, 0.3463], ["H", 0.0, 0.8333, 0.3463], ["H", 1.0, 0.3333, 0.3463], ["Ga", 0.0012, 0.5038, 0.9996], ["Ga", 0.1654, 0.837, 0.0004], ["Ga", 0.9982, 0.9985, 0.9985], ["Ga", 0.1646, 0.3408, 0.0006], ["Ga", 0.3358, 0.6735, 0.0016], ["Ga", 0.3282, 0.173, 0.001], ["Ga", 0.4947, 0.4969, 0.0006], ["Ga", 0.6618, 0.8334, 0.0013], ["Ga", 0.4971, 0.0077, 0.0013], ["Ga", 0.6676, 0.3357, 0.0012], ["Ga", 0.8309, 0.6676, 0.9996], ["Ga", 0.8318, 0.1703, 0.998], ["N", 0.1681, 0.6709, 0.0142], ["N", 0.329, 0.0065, 0.0145], ["N", 0.1578, 0.1688, 0.0141], ["N", 0.3336, 0.5054, 0.0146], ["N", 0.501, 0.8413, 0.0148], ["N", 0.4999, 0.3352, 0.0146], ["N", 0.6626, 0.6671, 0.014], ["N", 0.831, 0.0007, 0.012], ["N", 0.6679, 0.1686, 0.0145], ["N", 0.8347, 0.5037, 0.0136], ["N", 0.997, 0.8326, 0.0137], ["N", 0.9961, 0.3349, 0.0138], ["Ga", 0.1667, 0.6671, 0.0562], ["Ga", 0.3327, 0.0009, 0.0564], ["Ga", 0.165, 0.1666, 0.0561], ["Ga", 0.3336, 0.5006, 0.0565], ["Ga", 0.5005, 0.8346, 0.0567], ["Ga", 0.5001, 0.3335, 0.0565], ["Ga", 0.6663, 0.6665, 0.0561], ["Ga", 0.8338, 0.0008, 0.0552], ["Ga", 0.6675, 0.1668, 0.0562], ["Ga", 0.834, 0.5008, 0.0559], ["Ga", 0.9997, 0.8333, 0.0558], ["Ga", 0.9992, 0.3333, 0.0558], ["N", 0.0, 0.5, 0.07], ["N", 0.1667, 0.8333, 0.07], ["N", 0.0, 0.0, 0.07], ["N", 0.1667, 0.3333, 0.07], ["N", 0.3333, 0.6667, 0.07], ["N", 0.3333, 0.1667, 0.07], ["N", 0.5, 0.5, 0.07], ["N", 0.6667, 0.8333, 0.07], ["N", 0.5, 0.0, 0.07], ["N", 0.6667, 0.3333, 0.07], ["N", 0.8333, 0.6667, 0.07], ["N", 0.8333, 0.1667, 0.07], ["Ga", 0.0, 0.5, 0.1124], ["Ga", 0.1667, 0.8333, 0.1124], ["Ga", 0.0, 0.0, 0.1124], ["Ga", 0.1667, 0.3333, 0.1124], ["Ga", 0.3333, 0.6667, 0.1124], ["Ga", 0.3333, 0.1667, 0.1124], ["Ga", 0.5, 0.5, 0.1124], ["Ga", 0.6667, 0.8333, 0.1124], ["Ga", 0.5, 0.0, 0.1124], ["Ga", 0.6667, 0.3333, 0.1124], ["Ga", 0.8333, 0.6667, 0.1124], ["Ga", 0.8333, 0.1667, 0.1124], ["N", 0.1667, 0.6667, 0.1262], ["N", 0.3333, 1.0, 0.1262], ["N", 0.1667, 0.1667, 0.1262], ["N", 0.3333, 0.5, 0.1262], ["N", 0.5, 0.8333, 0.1262], ["N", 0.5, 0.3333, 0.1262], ["N", 0.6667, 0.6667, 0.1262], ["N", 0.8333, 1.0, 0.1262], ["N", 0.6667, 0.1667, 0.1262], ["N", 0.8333, 0.5, 0.1262], ["N", 0.0, 0.8333, 0.1262], ["N", 1.0, 0.3333, 0.1262], ["Ga", 0.1667, 0.6667, 0.1685], ["Ga", 0.3333, 1.0, 0.1685], ["Ga", 0.1667, 0.1667, 0.1685], ["Ga", 0.3333, 0.5, 0.1685], ["Ga", 0.5, 0.8333, 0.1685], ["Ga", 0.5, 0.3333, 0.1685], ["Ga", 0.6667, 0.6667, 0.1685], ["Ga", 0.8333, 1.0, 0.1685], ["Ga", 0.6667, 0.1667, 0.1685], ["Ga", 0.8333, 0.5, 0.1685], ["Ga", 0.0, 0.8333, 0.1685], ["Ga", 1.0, 0.3333, 0.1685], ["N", 0.0, 0.5, 0.1824], ["N", 0.1667, 0.8333, 0.1824], ["N", 0.0, 0.0, 0.1824], ["N", 0.1667, 0.3333, 0.1824], ["N", 0.3333, 0.6667, 0.1824], ["N", 0.3333, 0.1667, 0.1824], ["N", 0.5, 0.5, 0.1824], ["N", 0.6667, 0.8333, 0.1824], ["N", 0.5, 0.0, 0.1824], ["N", 0.6667, 0.3333, 0.1824], ["N", 0.8333, 0.6667, 0.1824], ["N", 0.8333, 0.1667, 0.1824], ["Ga", 0.0, 0.5, 0.2247], ["Ga", 0.1667, 0.8333, 0.2247], ["Ga", 0.0, 0.0, 0.2247], ["Ga", 0.1667, 0.3333, 0.2247], ["Ga", 0.3333, 0.6667, 0.2247], ["Ga", 0.3333, 0.1667, 0.2247], ["Ga", 0.5, 0.5, 0.2247], ["Ga", 0.6667, 0.8333, 0.2247], ["Ga", 0.5, 0.0, 0.2247], ["Ga", 0.6667, 0.3333, 0.2247], ["Ga", 0.8333, 0.6667, 0.2247], ["Ga", 0.8333, 0.1667, 0.2247], ["N", 0.1667, 0.6667, 0.2386], ["N", 0.3333, 1.0, 0.2386], ["N", 0.1667, 0.1667, 0.2386], ["N", 0.3333, 0.5, 0.2386], ["N", 0.5, 0.8333, 0.2386], ["N", 0.5, 0.3333, 0.2386], ["N", 0.6667, 0.6667, 0.2386], ["N", 0.8333, 1.0, 0.2386], ["N", 0.6667, 0.1667, 0.2386], ["N", 0.8333, 0.5, 0.2386], ["N", 0.0, 0.8333, 0.2386], ["N", 1.0, 0.3333, 0.2386], ["H", 0.3333, 1.0, 0.2606], ["H", 0.1667, 0.1667, 0.2606], ["H", 0.3333, 0.5, 0.2606], ["H", 0.5, 0.8333, 0.2606], ["H", 0.6667, 0.6667, 0.2606], ["H", 0.6667, 0.1667, 0.2606], ["H", 0.8333, 0.5, 0.2606], ["H", 0.0, 0.8333, 0.2606], ["H", 1.0, 0.3333, 0.2606], ["O", 0.0998, 0.8624, 0.7089], ["O", 0.8359, 0.1795, 0.9583], ["O", 0.1939, 0.1686, 0.7054], ["O", 0.8873, 0.6138, 0.6867], ["Ti", 0.0635, 0.9414, 0.8482], ["O", 0.3863, 0.8442, 0.8657], ["Ti", 0.0737, 0.7341, 0.6809], ["Ti", 0.0921, 0.1471, 0.6719], ["O", 0.3883, 0.8398, 0.8151], ["O", 0.0772, 0.7938, 0.8367], ["O", 0.8777, 0.1732, 0.8752], ["O", 0.1246, 0.799, 0.6459], ["O", 0.9673, 0.0491, 0.8417], ["O", 0.8671, 0.6202, 0.876], ["Ti", 0.7944, 0.3034, 0.8034], ["O", 0.6731, 0.1418, 0.9117], ["Ti", 0.904, 0.2655, 0.665], ["Ti", 0.7608, 0.9995, 0.7051], ["O", 0.3277, 0.4391, 0.7406], ["O", 0.6398, 0.3242, 0.7993], ["O", 0.2218, 0.1352, 0.9132], ["O", 0.0772, 0.5493, 0.8567], ["O", 0.5076, 0.278, 0.9146], ["Ti", 0.9508, 0.5995, 0.8447], ["Ti", 0.2606, 0.3128, 0.9383], ["O", 0.129, 0.0413, 0.8089], ["O", 0.6636, 0.3173, 0.9622], ["Ti", 0.9863, 0.3562, 0.857], ["B", 0.8505, 0.5264, 0.71], ["Ti", 0.3461, 0.7832, 0.778], ["O", 0.8133, 0.711, 0.642], ["O", 0.5153, 0.505, 0.7893], ["O", 0.8063, 0.1341, 0.6411], ["Ti", 0.5831, 0.3551, 0.6846], ["O", 0.4576, 0.2942, 0.72], ["O", 0.2857, 0.4581, 0.9098], ["Ti", 0.3424, 0.465, 0.7813], ["O", 0.7938, 0.6598, 0.9605], ["O", 0.1753, 0.6438, 0.6898], ["B", 0.4349, 0.0868, 0.6572], ["Ti", 0.7112, 0.6333, 0.8712], ["O", 0.4865, 0.4995, 0.96], ["O", 0.1862, 0.8488, 0.961], ["O", 0.5155, 0.9244, 0.7597], ["O", 0.3753, 0.7316, 0.9619], ["O", 0.9455, 0.1443, 0.6916], ["O", 0.1584, 0.3573, 0.8538], ["O", 0.7559, 0.9681, 0.7412], ["B", 0.2408, 0.0598, 0.7932], ["O", 0.9617, 0.2794, 0.8178], ["O", 0.3857, 0.0046, 0.9113], ["O", 0.3757, 0.7413, 0.7307], ["O", 0.4657, 0.9972, 0.6441], ["Ti", 0.8354, 0.9833, 0.8723], ["O", 0.3082, 0.2261, 0.9645], ["B", 0.5024, 0.7945, 0.9473], ["O", 0.9851, 0.3824, 0.9076], ["Ti", 0.2055, 0.916, 0.7409], ["Ti", 0.6517, 0.4849, 0.8101], ["O", 0.6193, 0.7962, 0.9592], ["O", 0.1066, 0.2888, 0.6482], ["O", 0.9866, 0.9307, 0.8856], ["Ti", 0.509, 0.7953, 0.8403], ["O", 0.1893, 0.7887, 0.7676], ["O", 0.5003, 0.1308, 0.6851], ["O", 0.2076, 0.2912, 0.7886], ["Ti", 0.2569, 0.5551, 0.724], ["O", 0.6481, 0.3414, 0.649], ["O", 0.6414, 0.9384, 0.8655], ["O", 0.571, 0.5098, 0.6789], ["O", 0.7281, 0.4043, 0.7091], ["O", 0.8358, 0.9961, 0.9134], ["O", 0.605, 0.4901, 0.8473], ["O", 0.4314, 0.6176, 0.8508], ["O", 0.6253, 0.6238, 0.9057], ["O", 0.5001, 0.8499, 0.9214], ["O", 0.2882, 0.5181, 0.6873], ["O", 0.6116, 0.8284, 0.806], ["O", 0.9975, 0.9678, 0.9594], ["Ti", 0.5268, 0.9823, 0.8895], ["O", 0.3696, 0.3136, 0.8697], ["Ti", 0.3552, 0.969, 0.841], ["O", 0.0585, 0.2053, 0.9279], ["O", 0.3661, 0.9531, 0.7269], ["Ti", 0.0233, 0.0251, 0.9232], ["B", 0.969, 0.4679, 0.7479], ["O", 0.94, 0.5594, 0.7329], ["Ti", 0.6412, 0.6391, 0.944], ["O", 0.9557, 0.4272, 0.647], ["B", 0.5935, 0.0889, 0.6938], ["Ti", 0.3216, 0.4473, 0.8712], ["Ti", 0.3027, 0.2517, 0.7354], ["Ti", 0.7017, 0.9738, 0.781], ["O", 0.1925, 0.4022, 0.9619], ["O", 0.7542, 0.7965, 0.8549], ["O", 0.2412, 0.0832, 0.7622], ["O", 0.4779, 0.0203, 0.9621], ["Ti", 0.5665, 0.1815, 0.9378], ["O", 0.5577, 0.959, 0.7061], ["O", 0.2946, 0.6011, 0.7814], ["O", 0.029, 0.0076, 0.6474], ["O", 0.2429, 0.0265, 0.8609], ["O", 0.4978, 0.1043, 0.8614], ["O", 0.7343, 0.8437, 0.6882], ["Ti", 0.1266, 0.5055, 0.9318], ["B", 0.2474, 0.5986, 0.6716], ["Ti", 0.8725, 0.1907, 0.9202], ["O", 0.344, 0.0452, 0.8048], ["O", 0.2721, 0.6312, 0.6442], ["Ti", 0.0324, 0.1635, 0.8081], ["O", 0.8959, 0.3949, 0.771], ["O", 0.3583, 0.1459, 0.648], ["Ti", 0.3073, 0.847, 0.937], ["O", 0.7345, 0.1691, 0.6921], ["O", 0.0779, 0.4549, 0.7368], ["O", 0.8368, 0.5992, 0.8125], ["O", 0.031, 0.5191, 0.9608], ["O", 0.2025, 0.6824, 0.9176], ["B", 0.4559, 0.8943, 0.7303], ["O", 0.5648, 0.7035, 0.6379], ["Ti", 0.37, 0.1725, 0.8895], ["O", 0.8974, 0.0528, 0.7852], ["O", 0.6974, 0.1148, 0.7982], ["O", 0.8383, 0.3867, 0.8404], ["Ti", 0.6764, 0.6889, 0.665]]}, "structure_after_r2scan": {"lattice_angstrom": [[9.567, 5.524, 0.0], [-9.567, 5.524, 0.0], [0.0, 0.0, 46.23]], "sites_fractional": [["Ga", 0.9958, 0.4914, 0.6081], ["Ga", 0.1625, 0.8274, 0.6076], ["Ga", 0.0008, 0.9949, 0.6083], ["Ga", 0.1601, 0.3266, 0.6074], ["Ga", 0.3282, 0.663, 0.6076], ["Ga", 0.3357, 0.1615, 0.6086], ["Ga", 0.5046, 0.5137, 0.6054], ["Ga", 0.6558, 0.8145, 0.6052], ["Ga", 0.4962, 0.9971, 0.6056], ["Ga", 0.6655, 0.3348, 0.6096], ["Ga", 0.8347, 0.6666, 0.6045], ["Ga", 0.827, 0.1585, 0.6025], ["N", 0.1603, 0.66, 0.5933], ["N", 0.3279, 0.9947, 0.5926], ["N", 0.169, 0.1641, 0.5943], ["N", 0.3285, 0.4958, 0.5942], ["N", 0.4959, 0.8294, 0.5933], ["N", 0.4983, 0.3372, 0.5953], ["N", 0.6705, 0.6626, 0.5888], ["N", 0.8283, 0.9873, 0.5939], ["N", 0.6618, 0.1672, 0.5927], ["N", 0.8326, 0.4964, 0.5938], ["N", 0.0016, 0.8334, 0.5924], ["N", 0.9975, 0.3274, 0.5919], ["Ga", 0.1652, 0.6659, 0.5513], ["Ga", 0.3316, 0.9991, 0.5509], ["Ga", 0.1675, 0.1664, 0.5516], ["Ga", 0.3323, 0.4993, 0.5511], ["Ga", 0.4991, 0.8328, 0.5508], ["Ga", 0.5, 0.3339, 0.5519], ["Ga", 0.6675, 0.6662, 0.5485], ["Ga", 0.8333, 0.9971, 0.5509], ["Ga", 0.6653, 0.1675, 0.5506], ["Ga", 0.8333, 0.499, 0.5513], ["Ga", 0.0008, 0.834, 0.5507], ["Ga", 0.0009, 0.3341, 0.5503], ["N", 0.0, 0.5, 0.5369], ["N", 0.1667, 0.8333, 0.5369], ["N", 0.0, 0.0, 0.5369], ["N", 0.1667, 0.3333, 0.5369], ["N", 0.3333, 0.6667, 0.5369], ["N", 0.3333, 0.1667, 0.5369], ["N", 0.5, 0.5, 0.5369], ["N", 0.6667, 0.8333, 0.5369], ["N", 0.5, 0.0, 0.5369], ["N", 0.6667, 0.3333, 0.5369], ["N", 0.8333, 0.6667, 0.5369], ["N", 0.8333, 0.1667, 0.5369], ["Ga", 0.0, 0.5, 0.4946], ["Ga", 0.1667, 0.8333, 0.4946], ["Ga", 0.0, 0.0, 0.4946], ["Ga", 0.1667, 0.3333, 0.4946], ["Ga", 0.3333, 0.6667, 0.4946], ["Ga", 0.3333, 0.1667, 0.4946], ["Ga", 0.5, 0.5, 0.4946], ["Ga", 0.6667, 0.8333, 0.4946], ["Ga", 0.5, 0.0, 0.4946], ["Ga", 0.6667, 0.3333, 0.4946], ["Ga", 0.8333, 0.6667, 0.4946], ["Ga", 0.8333, 0.1667, 0.4946], ["N", 0.1667, 0.6667, 0.4807], ["N", 0.3333, 1.0, 0.4807], ["N", 0.1667, 0.1667, 0.4807], ["N", 0.3333, 0.5, 0.4807], ["N", 0.5, 0.8333, 0.4807], ["N", 0.5, 0.3333, 0.4807], ["N", 0.6667, 0.6667, 0.4807], ["N", 0.8333, 1.0, 0.4807], ["N", 0.6667, 0.1667, 0.4807], ["N", 0.8333, 0.5, 0.4807], ["N", 0.0, 0.8333, 0.4807], ["N", 1.0, 0.3333, 0.4807], ["Ga", 0.1667, 0.6667, 0.4384], ["Ga", 0.3333, 1.0, 0.4384], ["Ga", 0.1667, 0.1667, 0.4384], ["Ga", 0.3333, 0.5, 0.4384], ["Ga", 0.5, 0.8333, 0.4384], ["Ga", 0.5, 0.3333, 0.4384], ["Ga", 0.6667, 0.6667, 0.4384], ["Ga", 0.8333, 1.0, 0.4384], ["Ga", 0.6667, 0.1667, 0.4384], ["Ga", 0.8333, 0.5, 0.4384], ["Ga", 0.0, 0.8333, 0.4384], ["Ga", 1.0, 0.3333, 0.4384], ["N", 0.0, 0.5, 0.4245], ["N", 0.1667, 0.8333, 0.4245], ["N", 0.0, 0.0, 0.4245], ["N", 0.1667, 0.3333, 0.4245], ["N", 0.3333, 0.6667, 0.4245], ["N", 0.3333, 0.1667, 0.4245], ["N", 0.5, 0.5, 0.4245], ["N", 0.6667, 0.8333, 0.4245], ["N", 0.5, 0.0, 0.4245], ["N", 0.6667, 0.3333, 0.4245], ["N", 0.8333, 0.6667, 0.4245], ["N", 0.8333, 0.1667, 0.4245], ["Ga", 0.0, 0.5, 0.3822], ["Ga", 0.1667, 0.8333, 0.3822], ["Ga", 0.0, 0.0, 0.3822], ["Ga", 0.1667, 0.3333, 0.3822], ["Ga", 0.3333, 0.6667, 0.3822], ["Ga", 0.3333, 0.1667, 0.3822], ["Ga", 0.5, 0.5, 0.3822], ["Ga", 0.6667, 0.8333, 0.3822], ["Ga", 0.5, 0.0, 0.3822], ["Ga", 0.6667, 0.3333, 0.3822], ["Ga", 0.8333, 0.6667, 0.3822], ["Ga", 0.8333, 0.1667, 0.3822], ["N", 0.1667, 0.6667, 0.3683], ["N", 0.3333, 1.0, 0.3683], ["N", 0.1667, 0.1667, 0.3683], ["N", 0.3333, 0.5, 0.3683], ["N", 0.5, 0.8333, 0.3683], ["N", 0.5, 0.3333, 0.3683], ["N", 0.6667, 0.6667, 0.3683], ["N", 0.8333, 1.0, 0.3683], ["N", 0.6667, 0.1667, 0.3683], ["N", 0.8333, 0.5, 0.3683], ["N", 0.0, 0.8333, 0.3683], ["N", 1.0, 0.3333, 0.3683], ["H", 0.3333, 1.0, 0.3463], ["H", 0.1667, 0.1667, 0.3463], ["H", 0.3333, 0.5, 0.3463], ["H", 0.5, 0.8333, 0.3463], ["H", 0.6667, 0.6667, 0.3463], ["H", 0.6667, 0.1667, 0.3463], ["H", 0.8333, 0.5, 0.3463], ["H", 0.0, 0.8333, 0.3463], ["H", 1.0, 0.3333, 0.3463], ["Ga", 0.003, 0.5048, 0.0004], ["Ga", 0.1695, 0.8383, 1.0], ["Ga", 0.0023, 0.9998, 0.9982], ["Ga", 0.1692, 0.3434, 0.9991], ["Ga", 0.3402, 0.6751, 0.0017], ["Ga", 0.3323, 0.1745, 0.0002], ["Ga", 0.4993, 0.4986, 0.0012], ["Ga", 0.6657, 0.834, 0.0016], ["Ga", 0.5011, 0.0084, 0.0011], ["Ga", 0.6696, 0.3354, 0.0007], ["Ga", 0.8349, 0.6683, 0.0003], ["Ga", 0.8368, 0.1714, 0.9982], ["N", 0.1718, 0.6721, 0.014], ["N", 0.333, 0.0077, 0.0141], ["N", 0.1625, 0.1717, 0.0133], ["N", 0.3365, 0.5062, 0.0143], ["N", 0.5049, 0.8424, 0.015], ["N", 0.5029, 0.3355, 0.0146], ["N", 0.667, 0.6684, 0.0144], ["N", 0.8351, 0.0015, 0.0121], ["N", 0.6718, 0.1694, 0.0143], ["N", 0.836, 0.503, 0.0138], ["N", 0.0015, 0.8343, 0.0137], ["N", 0.0015, 0.3369, 0.0136], ["Ga", 0.1672, 0.6676, 0.0561], ["Ga", 0.3331, 0.0012, 0.0561], ["Ga", 0.1656, 0.1673, 0.0556], ["Ga", 0.3334, 0.5004, 0.0563], ["Ga", 0.5009, 0.8349, 0.0567], ["Ga", 0.5004, 0.3333, 0.0564], ["Ga", 0.6668, 0.6667, 0.0564], ["Ga", 0.8343, 0.0009, 0.0553], ["Ga", 0.6678, 0.1669, 0.056], ["Ga", 0.8338, 0.5004, 0.056], ["Ga", 0.0003, 0.8336, 0.0558], ["Ga", 0.0002, 0.3334, 0.0557], ["N", 0.0, 0.5, 0.07], ["N", 0.1667, 0.8333, 0.07], ["N", 0.0, 0.0, 0.07], ["N", 0.1667, 0.3333, 0.07], ["N", 0.3333, 0.6667, 0.07], ["N", 0.3333, 0.1667, 0.07], ["N", 0.5, 0.5, 0.07], ["N", 0.6667, 0.8333, 0.07], ["N", 0.5, 0.0, 0.07], ["N", 0.6667, 0.3333, 0.07], ["N", 0.8333, 0.6667, 0.07], ["N", 0.8333, 0.1667, 0.07], ["Ga", 0.0, 0.5, 0.1124], ["Ga", 0.1667, 0.8333, 0.1124], ["Ga", 0.0, 0.0, 0.1124], ["Ga", 0.1667, 0.3333, 0.1124], ["Ga", 0.3333, 0.6667, 0.1124], ["Ga", 0.3333, 0.1667, 0.1124], ["Ga", 0.5, 0.5, 0.1124], ["Ga", 0.6667, 0.8333, 0.1124], ["Ga", 0.5, 0.0, 0.1124], ["Ga", 0.6667, 0.3333, 0.1124], ["Ga", 0.8333, 0.6667, 0.1124], ["Ga", 0.8333, 0.1667, 0.1124], ["N", 0.1667, 0.6667, 0.1262], ["N", 0.3333, 1.0, 0.1262], ["N", 0.1667, 0.1667, 0.1262], ["N", 0.3333, 0.5, 0.1262], ["N", 0.5, 0.8333, 0.1262], ["N", 0.5, 0.3333, 0.1262], ["N", 0.6667, 0.6667, 0.1262], ["N", 0.8333, 1.0, 0.1262], ["N", 0.6667, 0.1667, 0.1262], ["N", 0.8333, 0.5, 0.1262], ["N", 0.0, 0.8333, 0.1262], ["N", 1.0, 0.3333, 0.1262], ["Ga", 0.1667, 0.6667, 0.1685], ["Ga", 0.3333, 1.0, 0.1685], ["Ga", 0.1667, 0.1667, 0.1685], ["Ga", 0.3333, 0.5, 0.1685], ["Ga", 0.5, 0.8333, 0.1685], ["Ga", 0.5, 0.3333, 0.1685], ["Ga", 0.6667, 0.6667, 0.1685], ["Ga", 0.8333, 1.0, 0.1685], ["Ga", 0.6667, 0.1667, 0.1685], ["Ga", 0.8333, 0.5, 0.1685], ["Ga", 0.0, 0.8333, 0.1685], ["Ga", 1.0, 0.3333, 0.1685], ["N", 0.0, 0.5, 0.1824], ["N", 0.1667, 0.8333, 0.1824], ["N", 0.0, 0.0, 0.1824], ["N", 0.1667, 0.3333, 0.1824], ["N", 0.3333, 0.6667, 0.1824], ["N", 0.3333, 0.1667, 0.1824], ["N", 0.5, 0.5, 0.1824], ["N", 0.6667, 0.8333, 0.1824], ["N", 0.5, 0.0, 0.1824], ["N", 0.6667, 0.3333, 0.1824], ["N", 0.8333, 0.6667, 0.1824], ["N", 0.8333, 0.1667, 0.1824], ["Ga", 0.0, 0.5, 0.2247], ["Ga", 0.1667, 0.8333, 0.2247], ["Ga", 0.0, 0.0, 0.2247], ["Ga", 0.1667, 0.3333, 0.2247], ["Ga", 0.3333, 0.6667, 0.2247], ["Ga", 0.3333, 0.1667, 0.2247], ["Ga", 0.5, 0.5, 0.2247], ["Ga", 0.6667, 0.8333, 0.2247], ["Ga", 0.5, 0.0, 0.2247], ["Ga", 0.6667, 0.3333, 0.2247], ["Ga", 0.8333, 0.6667, 0.2247], ["Ga", 0.8333, 0.1667, 0.2247], ["N", 0.1667, 0.6667, 0.2386], ["N", 0.3333, 1.0, 0.2386], ["N", 0.1667, 0.1667, 0.2386], ["N", 0.3333, 0.5, 0.2386], ["N", 0.5, 0.8333, 0.2386], ["N", 0.5, 0.3333, 0.2386], ["N", 0.6667, 0.6667, 0.2386], ["N", 0.8333, 1.0, 0.2386], ["N", 0.6667, 0.1667, 0.2386], ["N", 0.8333, 0.5, 0.2386], ["N", 0.0, 0.8333, 0.2386], ["N", 1.0, 0.3333, 0.2386], ["H", 0.3333, 1.0, 0.2606], ["H", 0.1667, 0.1667, 0.2606], ["H", 0.3333, 0.5, 0.2606], ["H", 0.5, 0.8333, 0.2606], ["H", 0.6667, 0.6667, 0.2606], ["H", 0.6667, 0.1667, 0.2606], ["H", 0.8333, 0.5, 0.2606], ["H", 0.0, 0.8333, 0.2606], ["H", 1.0, 0.3333, 0.2606], ["O", 0.1681, 0.894, 0.7092], ["O", 0.856, 0.1844, 0.9586], ["O", 0.2184, 0.1886, 0.7041], ["O", 0.9082, 0.6587, 0.6945], ["Ti", 0.0811, 0.948, 0.8471], ["O", 0.4108, 0.8427, 0.8647], ["Ti", 0.0929, 0.753, 0.6827], ["Ti", 0.1086, 0.1607, 0.6712], ["O", 0.4434, 0.8581, 0.8139], ["O", 0.0353, 0.7868, 0.8324], ["O", 0.9029, 0.1765, 0.8761], ["O", 0.1344, 0.8091, 0.6468], ["O", 0.9718, 0.0402, 0.8397], ["O", 0.8723, 0.617, 0.8755], ["Ti", 0.8047, 0.299, 0.8052], ["O", 0.6861, 0.1393, 0.9125], ["Ti", 0.9135, 0.2744, 0.6653], ["Ti", 0.7793, 0.0058, 0.7032], ["O", 0.3413, 0.4471, 0.7406], ["O", 0.6322, 0.2927, 0.804], ["O", 0.2285, 0.1232, 0.9115], ["O", 0.0877, 0.5589, 0.8541], ["O", 0.5115, 0.2699, 0.9123], ["Ti", 0.9505, 0.5922, 0.8434], ["Ti", 0.2688, 0.3064, 0.9361], ["O", 0.1739, 0.0785, 0.8126], ["O", 0.6646, 0.3113, 0.9618], ["Ti", 0.0013, 0.3628, 0.8588], ["B", 0.8718, 0.5498, 0.7133], ["Ti", 0.3759, 0.8056, 0.7779], ["O", 0.8165, 0.6931, 0.6426], ["O", 0.5324, 0.4933, 0.7868], ["O", 0.817, 0.1416, 0.6418], ["Ti", 0.6043, 0.3607, 0.6856], ["O", 0.4825, 0.3024, 0.7215], ["O", 0.3259, 0.4439, 0.9069], ["Ti", 0.3671, 0.4819, 0.7812], ["O", 0.8046, 0.6587, 0.9611], ["O", 0.1718, 0.6407, 0.6899], ["B", 0.4458, 0.091, 0.6579], ["Ti", 0.7162, 0.6283, 0.8717], ["O", 0.4991, 0.5007, 0.9612], ["O", 0.195, 0.8459, 0.9607], ["O", 0.5569, 0.896, 0.7584], ["O", 0.3852, 0.7303, 0.9621], ["O", 0.9622, 0.1573, 0.691], ["O", 0.1755, 0.3659, 0.8549], ["O", 0.7962, 0.9773, 0.7386], ["B", 0.2689, 0.0764, 0.7944], ["O", 0.9728, 0.2803, 0.8202], ["O", 0.3989, 0.9992, 0.9108], ["O", 0.3825, 0.7477, 0.728], ["O", 0.481, 0.0047, 0.6447], ["Ti", 0.8516, 0.9874, 0.872], ["O", 0.3188, 0.2232, 0.963], ["B", 0.5123, 0.7911, 0.9476], ["O", 0.9974, 0.3835, 0.9074], ["Ti", 0.2432, 0.9336, 0.7449], ["Ti", 0.6506, 0.4597, 0.8105], ["O", 0.6291, 0.7943, 0.9599], ["O", 0.1206, 0.2995, 0.6475], ["O", 0.9925, 0.9271, 0.884], ["Ti", 0.5597, 0.7966, 0.8397], ["O", 0.2034, 0.7913, 0.7687], ["O", 0.5087, 0.1309, 0.6863], ["O", 0.2286, 0.3192, 0.7918], ["Ti", 0.2661, 0.5619, 0.7243], ["O", 0.6551, 0.3417, 0.6491], ["O", 0.6671, 0.9602, 0.8641], ["O", 0.5853, 0.512, 0.6818], ["O", 0.7615, 0.4217, 0.7066], ["O", 0.8463, 0.994, 0.9136], ["O", 0.6083, 0.4877, 0.8474], ["O", 0.4497, 0.6138, 0.8476], ["O", 0.6344, 0.611, 0.9064], ["O", 0.513, 0.8437, 0.9212], ["O", 0.2912, 0.5212, 0.6872], ["O", 0.6629, 0.8348, 0.8056], ["O", 0.007, 0.9693, 0.9593], ["Ti", 0.5408, 0.9742, 0.8897], ["O", 0.3666, 0.2826, 0.8635], ["Ti", 0.3929, 0.9723, 0.8399], ["O", 0.0723, 0.2027, 0.9265], ["O", 0.4169, 0.9737, 0.7393], ["Ti", 0.0334, 0.0207, 0.9225], ["B", 0.9787, 0.4725, 0.7507], ["O", 0.9496, 0.5676, 0.7374], ["Ti", 0.6519, 0.6368, 0.9447], ["O", 0.9639, 0.4347, 0.6469], ["B", 0.6052, 0.0916, 0.6943], ["Ti", 0.3472, 0.4368, 0.8679], ["Ti", 0.3247, 0.2649, 0.7347], ["Ti", 0.7407, 0.977, 0.7795], ["O", 0.2006, 0.4039, 0.9598], ["O", 0.7334, 0.7892, 0.857], ["O", 0.2633, 0.1024, 0.7637], ["O", 0.4867, 0.0158, 0.9615], ["Ti", 0.5717, 0.1775, 0.9366], ["O", 0.5736, 0.962, 0.7061], ["O", 0.3287, 0.6243, 0.7805], ["O", 0.0377, 0.0157, 0.6479], ["O", 0.2568, 0.9897, 0.8606], ["O", 0.5203, 0.1074, 0.8621], ["O", 0.7445, 0.8524, 0.6835], ["Ti", 0.1262, 0.5035, 0.9339], ["B", 0.2529, 0.6053, 0.6719], ["Ti", 0.8822, 0.1874, 0.9204], ["O", 0.3564, 0.0316, 0.8028], ["O", 0.2895, 0.6532, 0.6455], ["Ti", 0.0565, 0.1776, 0.8094], ["O", 0.9014, 0.3889, 0.7724], ["O", 0.3666, 0.1469, 0.6485], ["Ti", 0.3183, 0.8454, 0.9372], ["O", 0.7457, 0.1747, 0.6924], ["O", 0.0917, 0.4663, 0.7397], ["O", 0.8363, 0.5587, 0.8091], ["O", 0.0267, 0.5182, 0.9613], ["O", 0.2157, 0.6778, 0.9184], ["B", 0.4868, 0.8949, 0.7318], ["O", 0.5617, 0.6739, 0.6364], ["Ti", 0.3763, 0.1569, 0.8873], ["O", 0.9396, 0.0715, 0.7831], ["O", 0.7231, 0.1125, 0.796], ["O", 0.8448, 0.3773, 0.8437], ["Ti", 0.6842, 0.6838, 0.665]]}, "definitions": "The barrier for holes is the channel's valence edge less the insulator's, and that for electrons is the insulator's conduction edge less the channel's. By our own rule, the glass's valence edge passes over one filled level for every 20 anions, which in oxides usually puts it 0.2 to 0.7 eV under the highest, and with nitrogen can put it further. Its conduction edge passes over up to as many empty levels that are spread over fewer than ten atoms.", "run_times": ["r²SCAN and HSE06 on the channel's crystal (4 atoms): 11 s on 16 vCPUs (Intel Xeon).", "melt, quench and vibrations of the glass with PET-MAD, 6 runs (116 atoms): 1,890 to 2,376 s each on 4 vCPUs (AMD EPYC).", "r²SCAN relaxation of the glass in the DFT code, 6 runs (116 atoms): 326 to 930 s each on 16 vCPUs (AMD EPYC, Intel Xeon).", "levels of the glass in the DFT code, once with HSE06 and twice with dielectric-dependent PBE0, 6 runs (116 atoms): 415 to 1,456 s each on 16 vCPUs (AMD EPYC, Intel Xeon).", "melt and quench of the insulator on the channel with PET-MAD, 10 runs (293 atoms): 709 to 2,145 s each on 16 vCPUs (AMD EPYC, Intel Xeon).", "r²SCAN relaxation of the stack in the DFT code, 10 runs (383 atoms): 518 to 871 s each on 16 vCPUs (AMD EPYC, Intel Xeon)."]}